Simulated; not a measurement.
{"reaction": "[Mn(H₂O)₆]²⁺ + C₁₀H₁₂N₂O₈⁴⁻ ⇌ [Mn(C₁₀H₁₂N₂O₈)(H₂O)]²⁻ + 5 H₂O", "what": "Binding of C₁₀H₁₂N₂O₈⁴⁻, to give Mn(II) with 1 × ethylenediaminetetraacetate, at a net charge of −2", "ligand": {"name": "ethylenediaminetetraacetate", "as_a_neutral_molecule": "C₁₀H₁₆N₂O₈", "SMILES_without_its_movable_protons,_and_with_its_donors_numbered": "[O-:3]C(=[O:7])C[N:1](CC([O-:4])=[O:8])CC[N:2](CC([O-:5])=[O:9])CC([O-:6])=[O:10]"}, "about": "An equilibrium in water at 25 °C and infinite dilution, of the sort that decides what wet etches, cleans and polishes dissolve and keep in solution. A complex here has one central atom, and is given in its lowest form found, with whatever number of bound waters that has. Ions and ligands are crossed to fill series, so many of these species would really precipitate, polymerise or react further, or form too slowly to be seen, and none of that is considered.", "series": ["Binding of C₁₀H₁₂N₂O₈⁴⁻, to give M(II) with 1 × ethylenediaminetetraacetate, at a net charge of −2", "Binding of L, with a charge of −4, to give Mn(II) with 1 × L, at a net charge of −2", "Binding of C₁₀H₁₂N₂O₈⁴⁻, to give Mn(II) with n × ethylenediaminetetraacetate, at a net charge of +2 − 4n"], "method": {"solvent": "There are two models of the water, both inside a continuum. The fuller one gives each solute 12 explicit outer waters, beyond any that are bound to its centre. The other has no outer waters. The continuum has no hydrogen bonds, and hydrates small or highly charged ions too weakly, so without outer waters a reaction that neutralises charge is often too favourable by many powers of ten.", "structures": "The learned potential OrbMol-v2, with a cheap continuum and corrections from DFT, searched the number of bound waters, the donors, the protons' places, the shape and the conformation. The lowest forms were then relaxed in B3LYP-D4 by PySCF, in C-PCM water with SMD's radii, with def2-SVP on H to F, def2-TZVP on heavier atoms (less the main groups' f functions), and diffuse functions on N, chalcogens and halogens. They were ranked by their free energy in ωB97M-V, the main method, less 8 kJ/mol for each bound water, which is our estimate of its gain from outer waters. The lowest was given outer waters, as were any close second and any likely form with one or two more bound waters, which may last only among outer ones. The lowest of those was then taken, by that method and the potential's vibrations, or by DFT's own where those were in doubt. It's used in every method. The model with no outer waters uses the form from which that cluster was begun, which needn't be its own lowest. Except under its clusters, a species is described below as it is with no outer waters.", "outer_waters": "The learned potential searched about 250 arrangements of the outer waters on that form, and B3LYP-D4 relaxed the whole of the likeliest cluster in which the solute keeps its protons and ligands. Its vibrations are from one-sided differences of DFT's forces, less the potential's estimate of their anharmonic error. A solute X has the chemical potential of X(H₂O)₁₂, less that of (H₂O)₁₂ at a twelfth of the liquid's concentration. One minimum so stands for the liquid's many arrangements. Bound waters may come off as it relaxes, which leaves more than 12 outer ones, and those further ones are subtracted at water's own chemical potential. The solute's conformation isn't searched again among the waters, so it may keep an inner hydrogen bond that they would really open. A free ligand, or an ion with only water's ligands, usually has the mean of two or three independent searches. Any CCSD(T) value with outer waters is ωB97M-V's, plus what CCSD(T) changes in the reaction without them, in which each proton is for this counted as H₃O⁺ less H₂O. There is none if a species has another form among the waters.", "free_energies": "All methods share the terms for nuclear motion: a rigid rotor with B3LYP-D4's unscaled harmonic vibrations, from differences of its forces, with Grimme's free-rotor entropy for modes under about 100 cm⁻¹. Small imaginary wavenumbers, which waters' nearly free turns often give, count as real. The terms include the spin's multiplicity and the symmetry number, which for a complex and its clusters is that of its donors on the nearest ideal polyhedron, halved if it's chiral and its ligand isn't. A linear complex has the whole molecule's, if that is larger. Other forms, conformers and orbital degeneracy aren't counted. Solutes are at 1 mol/L, and water is the pure liquid.", "stand_ins": "So it searched again, with a closed-shell element standing in for the centre, for the forms and outer waters of [Mn(C₁₀H₁₂N₂O₈)(H₂O)]²⁻. DFT relaxed both results with the real element, and the second was taken if it was clearly lower or a new form.", "energies": "Final energies are single points by PySCF, in the def2-TZVPD basis with density fitting, in SMD's continuum of water at 25 °C, with SMD18's radii for Br and I and at least 2 Å for each metal. Elements past Kr have def2's scalar-relativistic core potentials, and there is no other relativity, no spin–orbit coupling and no counterpoise correction. The second continuum is C-PCM, with 1.2 times the van der Waals radii (1.32 Å for H, and at least 2.4 Å for metals) and no surface tensions. The values in a vacuum are on the same structures. There most ions with two or more negative charges don't bind their last electrons, which only the basis holds in. Open shells are unrestricted. Several fillings of the centre's open shell were tried where its levels lie close.", "water": "With outer waters, a water molecule's chemical potential is the step from (H₂O)₁₂ to (H₂O)₁₃, by the means of about 16 searches of each. Without them, it's that of one molecule in the continuum, at 55.34 mol/L.", "properties": "Charges, spins and Wiberg's bond orders are of ωB97M-V's orbitals in SMD, in intrinsic atomic orbitals that are built on the free atoms' Hartree–Fock orbitals. The frontier levels are that calculation's too, where the lowest empty one is often a diffuse state, and the dipole is about the centre of mass.", "tests": "Of 464 species that were searched again with twice the starts, 13 came out over 14 kJ/mol lower with outer waters, which is 2.5 powers of ten in a constant, and 13 as much higher. The largest fall was 25 kJ/mol. Of 925 searches of outer waters on ions that had several, 1 ended over 25 kJ/mol above their middle one, or the lower of two. Such a stray is left out, but wouldn't be noticed in a complex with a ligand, which nearly always has only one. In 189 reactions with no outer waters, ωB97M-V/def2-QZVPPD was 2.9 kJ/mol from the main method on average (4.2% of their free energies' mean size). In 189 reactions with no outer waters, ωB97M-V by Psi4 was 0.9 kJ/mol from the main method on average (1.3% of their free energies' mean size).", "runs": "The runs below include those on rival forms, whose warnings needn't apply to the forms that are used."}, "results": [{"model": "with 12 outer waters", "equation": "[Mn(H₂O)₆]²⁺ + C₁₀H₁₂N₂O₈⁴⁻ ⇌ [Mn(C₁₀H₁₂N₂O₈)(H₂O)]²⁻ + 5 H₂O", "known_error": "Against 553 binding constants that were measured, or follow from measured constants, ωB97M-V's values with 12 outer waters were 2.5 powers of ten off on average (50% of their mean size), with a mean error of +1.8. The other methods' average misses were: PBE0-D3(BJ) 3.3, r²SCAN-D4 2.9, CCSD(T) 2.5 (on 131). Between like-charged cases that differ only in the ion or the ligand, the 2741 changes were off by 67% of their measured mean size, and 92% of the 1754 of a power of ten or more had the right sign. Within one oxidation state, the 2708 changes were off by 67% of their measured mean size, and 92% of the 1736 of a power of ten or more had the right sign. The check of ωB97M-V, whose marks were 2 powers of ten, 50% and 85%, was missed. For the 80 with a ligand that we class, like this one, as binding by three or more donors, the mean error was +6.2, with a standard deviation of 4.0. For the 20 with this case's charges, the mean error was +9.3, with a standard deviation of 4.6. For the 22 with this ion, the mean error was +1.9, with a standard deviation of 3.3. For the 21 with this ligand, the mean error was +11.7, with a standard deviation of 2.4.", "scatter": "Independent searches of one solute's outer waters scatter by about 6 kJ/mol, which here is a standard deviation of about 1.4 in the value.", "log₁₀ K of binding": {"ωB97M-V": 29.8, "PBE0-D3(BJ)": 31.0, "r²SCAN-D4": 31.1}, "agreement": "The 3 methods agree in sign, and span 1.3, or 4% of ωB97M-V's value. They share the structures and the model of the water, whose errors aren't in that spread."}, {"model": "with no outer waters", "equation": "[Mn(H₂O)₆]²⁺ + C₁₀H₁₂N₂O₈⁴⁻ ⇌ [Mn(C₁₀H₁₂N₂O₈)(H₂O)]²⁻ + 5 H₂O", "known_error": "Against 553 binding constants that were measured, or follow from measured constants, ωB97M-V's values with no outer waters were 9.3 powers of ten off on average (185% of their mean size), with a mean error of +9.3. The other methods' average misses were: PBE0-D3(BJ) 10.0, r²SCAN-D4 10.1, LC-ωPBE-D3(BJ) 10.4, CCSD(T) 9.1 (on 188). Between like-charged cases that differ only in the ion or the ligand, the 2741 changes were off by 121% of their measured mean size, and 93% of the 1754 of a power of ten or more had the right sign. Within one oxidation state, the 2708 changes were off by 120% of their measured mean size, and 93% of the 1736 of a power of ten or more had the right sign. The check of ωB97M-V, whose marks were 2 powers of ten, 50% and 85%, was missed. For the 80 with a ligand that we class, like this one, as binding by three or more donors, the mean error was +16.8, with a standard deviation of 9.9. For the 20 with this case's charges, the mean error was +22.1, with a standard deviation of 4.2. For the 22 with this ion, the mean error was +7.7, with a standard deviation of 5.3. For the 21 with this ligand, the mean error was +27.0, with a standard deviation of 9.8.", "log₁₀ K of binding": {"ωB97M-V": 40.9, "PBE0-D3(BJ)": 40.6, "r²SCAN-D4": 40.4, "LC-ωPBE-D3(BJ)": 43.4}, "agreement": "The 4 methods agree in sign, and span 3.0, or 7% of ωB97M-V's value. They share the structures and the model of the water, whose errors aren't in that spread.", "in_another_continuum": {"ωB97M-V in C-PCM": 52.9}}], "free_energy's_parts_kJ_per_mol": {"ωB97M-V energy in a vacuum": -2527.2, "ωB97M-V SMD solvation": 2360.7, "B3LYP-D4 nuclear motion, with spin and symmetry": -67.2, "total with no outer waters": -233.7, "ωB97M-V change to the model with outer waters": 63.4, "total with 12 outer waters": -170.3}, "species": [{"species": "[Mn(H₂O)₆]²⁺", "spin": "sextet", "spins_tried": ["sextet"], "ωB97M-V_⟨S²⟩": 8.752, "coordination_number": 6, "shape": "octahedral", "bonds_to_the_centre": [{"donor": "H₂O", "B3LYP-D4_lengths_Å": [2.21, 2.212, 2.213, 2.213, 2.215, 2.215], "ωB97M-V_bond_orders": [0.15, 0.15, 0.15, 0.15, 0.15, 0.15]}], "ωB97M-V_charges_e": {"Mn": 1.48, "H₂O, on average": 0.09}, "ωB97M-V_spin_on_the_centre": 4.81, "most_positive_proton": {"on": "O", "ωB97M-V_charge_e": 0.435, "B3LYP-D4_bond_length_Å": 0.971}, "ωB97M-V_levels_eV": {"highest filled": -10.016, "lowest empty": 0.285}, "ωB97M-V_dipole_D": 3.4, "ωB97M-V_SMD_solvation_energy_kJ_per_mol": -900.8, "B3LYP-D4_zero_point_energy_kJ_per_mol": 376.2, "symmetry_number": 24, "searched": {"relaxations by the learned potential": 264, "constitutions ranked by DFT": 10, "forms that DFT began to relax": 6}, "other_forms": [{"form": "[Mn(H₂O)₇]²⁺", "spin": "sextet", "shape": "capped trigonal prismatic", "donors": {"H₂O": 7}, "free_energy_above_it_with_no_outer_waters_kJ_per_mol": {"ωB97M-V": 15.7, "PBE0-D3(BJ)": 20.6, "r²SCAN-D4": 13.2, "LC-ωPBE-D3(BJ)": 22.6}}, {"form": "[Mn(H₂O)₅]²⁺", "spin": "sextet", "shape": "trigonal bipyramidal", "donors": {"H₂O": 5}, "free_energy_above_it_with_no_outer_waters_kJ_per_mol": {"ωB97M-V": 18.7, "PBE0-D3(BJ)": 15.2, "r²SCAN-D4": 19.7, "LC-ωPBE-D3(BJ)": 13.6}}], "forms_compared_with_outer_waters": {"about": "Each is from its own search, and as DFT left it. Their free energies are by ωB97M-V and the learned potential's vibrations, and are unsure by about 10 kJ/mol. ", "forms": [{"form": "[Mn(H₂O)₆]²⁺", "spin": "sextet", "shape": "octahedral", "donors": {"H₂O": 6}, "free_energy_kJ_per_mol": 0}, {"form": "[Mn(H₂O)₇]²⁺", "spin": "sextet", "shape": "capped trigonal prismatic", "donors": {"H₂O": 7}, "free_energy_kJ_per_mol": 14}]}, "its_clusters_with_outer_waters": [{"hydrogen_bonds_given_to_the_outer_waters": 12, "hydrogen_bonds_taken_from_them": 3, "ωB97M-V_charge_on_them_e": 0.6, "B3LYP-D4_bonds_to_the_centre_Å": {"H₂O": [2.188, 2.193, 2.224, 2.242, 2.256, 2.274]}, "ωB97M-V_chemical_potential_less_that_with_no_outer_waters_kJ_per_mol": -12.7}, {"hydrogen_bonds_given_to_the_outer_waters": 12, "hydrogen_bonds_taken_from_them": 4, "ωB97M-V_charge_on_them_e": 0.56, "B3LYP-D4_bonds_to_the_centre_Å": {"H₂O": [2.191, 2.219, 2.229, 2.239, 2.254, 2.256]}, "ωB97M-V_chemical_potential_less_that_with_no_outer_waters_kJ_per_mol": -19.8}]}, {"species": "C₁₀H₁₂N₂O₈⁴⁻", "spin": "singlet", "ωB97M-V_most_negative_donor's_charge_e": -0.8, "ωB97M-V_levels_eV": {"highest filled": -7.867, "lowest empty": 1.064}, "ωB97M-V_dipole_D": 9.21, "ωB97M-V_SMD_solvation_energy_kJ_per_mol": -2376.1, "B3LYP-D4_zero_point_energy_kJ_per_mol": 605.6, "symmetry_number": 1, "searched": {"relaxations by the learned potential": 352, "constitutions ranked by DFT": 1, "forms that DFT began to relax": 5}, "its_clusters_with_outer_waters": [{"hydrogen_bonds_given_to_the_outer_waters": 0, "hydrogen_bonds_taken_from_them": 13, "ωB97M-V_charge_on_them_e": -1.1, "ωB97M-V_chemical_potential_less_that_with_no_outer_waters_kJ_per_mol": -44.9}, {"hydrogen_bonds_given_to_the_outer_waters": 0, "hydrogen_bonds_taken_from_them": 13, "ωB97M-V_charge_on_them_e": -1.1, "ωB97M-V_chemical_potential_less_that_with_no_outer_waters_kJ_per_mol": -43.7}, {"hydrogen_bonds_given_to_the_outer_waters": 0, "hydrogen_bonds_taken_from_them": 13, "ωB97M-V_charge_on_them_e": -1.13, "ωB97M-V_chemical_potential_less_that_with_no_outer_waters_kJ_per_mol": -47.0}]}, {"species": "[Mn(C₁₀H₁₂N₂O₈)(H₂O)]²⁻", "spin": "sextet", "spins_tried": ["sextet"], "ωB97M-V_⟨S²⟩": 8.752, "coordination_number": 7, "shape": "pentagonal bipyramidal", "opposite_each_other": ["carboxyl O of C₁₀H₁₂N₂O₈ and carboxyl O of C₁₀H₁₂N₂O₈"], "bonds_to_the_centre": [{"donor": "carboxyl O of C₁₀H₁₂N₂O₈", "B3LYP-D4_lengths_Å": [2.157, 2.157, 2.253, 2.291], "ωB97M-V_bond_orders": [0.18, 0.18, 0.15, 0.13]}, {"donor": "amine N of C₁₀H₁₂N₂O₈", "B3LYP-D4_lengths_Å": [2.42, 2.428], "ωB97M-V_bond_orders": [0.11, 0.11]}, {"donor": "H₂O", "B3LYP-D4_lengths_Å": [2.361], "ωB97M-V_bond_orders": [0.11]}], "ωB97M-V_charges_e": {"Mn": 1.4, "C₁₀H₁₂N₂O₈": -3.44, "H₂O": 0.04}, "ωB97M-V_spin_on_the_centre": 4.77, "most_positive_proton": {"on": "O", "ωB97M-V_charge_e": 0.421, "B3LYP-D4_bond_length_Å": 0.969}, "ωB97M-V_levels_eV": {"highest filled": -8.108, "lowest empty": 0.845}, "ωB97M-V_dipole_D": 10.89, "ωB97M-V_SMD_solvation_energy_kJ_per_mol": -762.3, "B3LYP-D4_zero_point_energy_kJ_per_mol": 682.1, "symmetry_number": 1.0, "searched": {"relaxations by the learned potential": 504, "constitutions ranked by DFT": 48, "forms that DFT began to relax": 18}, "other_forms": [{"form": "[Mn(C₁₀H₁₂N₂O₈)]²⁻", "spin": "sextet", "shape": "octahedral", "donors": {"carboxyl O of C₁₀H₁₂N₂O₈": 4, "amine N of C₁₀H₁₂N₂O₈": 2}, "free_energy_above_it_with_no_outer_waters_kJ_per_mol": {"ωB97M-V": 0.4, "PBE0-D3(BJ)": -5.7, "r²SCAN-D4": -1.2, "LC-ωPBE-D3(BJ)": -8.1}}, {"form": "[Mn(C₁₀H₁₂N₂O₈)(H₂O)₂]²⁻", "spin": "sextet", "shape": "capped octahedral", "donors": {"carboxyl O of C₁₀H₁₂N₂O₈": 3, "amine N of C₁₀H₁₂N₂O₈": 2, "H₂O": 2}, "free_energy_above_it_with_no_outer_waters_kJ_per_mol": {"ωB97M-V": 27.8, "PBE0-D3(BJ)": 25.2, "r²SCAN-D4": 22.5, "LC-ωPBE-D3(BJ)": 29.6}}], "B3LYP-D4_harmonic_wavenumbers_cm⁻¹": "27 38 42 49 68 72 89 101 109 120 122 126 147 160 176 194 204 209 224 239 247 263 276 331 342 360 364 378 422 447 449 479 482 496 548 560 590 602 626 668 715 721 731 736 855 879 928 931 938 940 974 989 990 990 1017 1030 1089 1144 1148 1149 1203 1236 1270 1286 1288 1310 1329 1335 1342 1351 1355 1386 1404 1409 1415 1418 1420 1441 1442 1450 1452 1466 1475 1546 1592 1596 1597 1608 2998 3007 3020 3022 3035 3035 3093 3094 3096 3097 3100 3113 3734 3832", "B3LYP-D4_atoms_Å": "Mn 0.000 0.000 0.000; O -1.721 -0.272 1.271; C -2.619 -1.123 0.972; O -3.596 -1.404 1.700; C -2.543 -1.805 -0.401; N -1.221 -1.811 -1.043; C -1.302 -1.474 -2.464; C -1.491 0.028 -2.704; O -1.108 0.816 -1.784; O -1.971 0.391 -3.804; C -0.478 -3.056 -0.794; C 0.048 -3.131 0.631; N 0.964 -2.021 0.939; C 1.096 -1.781 2.375; C 1.536 -0.347 2.691; O 1.298 0.536 1.810; O 2.064 -0.125 3.806; C 2.273 -2.171 0.286; C 2.460 -1.405 -1.031; O 1.691 -0.420 -1.271; O 3.401 -1.764 -1.774; H -2.948 -2.828 -0.311; H -3.252 -1.246 -1.032; H -2.097 -2.034 -2.988; H -0.349 -1.739 -2.947; H 0.359 -3.102 -1.505; H -1.112 -3.942 -0.987; H -0.788 -3.092 1.343; H 0.546 -4.109 0.776; H 0.111 -1.908 2.850; H 1.786 -2.493 2.863; H 2.513 -3.234 0.112; H 3.059 -1.782 0.951; O 0.066 2.343 0.282; H 0.368 2.862 -0.479; H 0.774 2.406 0.945", "its_clusters_with_outer_waters": [{"hydrogen_bonds_given_to_the_outer_waters": 1, "hydrogen_bonds_taken_from_them": 12, "ωB97M-V_charge_on_them_e": -0.72, "B3LYP-D4_bonds_to_the_centre_Å": {"carboxyl O of C₁₀H₁₂N₂O₈": [2.149, 2.149, 2.296, 2.302], "amine N of C₁₀H₁₂N₂O₈": [2.434, 2.437], "H₂O": [2.291]}, "ωB97M-V_chemical_potential_less_that_with_no_outer_waters_kJ_per_mol": -43.3}], "the_first_cluster's_B3LYP-D4_atoms_Å": "Mn 0.000 0.000 0.000; O -1.536 -0.580 1.387; C -2.288 -1.573 1.170; O -3.183 -1.944 1.975; C -2.155 -2.340 -0.144; N -0.987 -2.000 -0.973; C -1.374 -1.633 -2.336; C -1.991 -0.239 -2.390; O -1.652 0.580 -1.486; O -2.777 0.031 -3.335; C 0.055 -3.040 -0.951; C 0.730 -3.129 0.408; N 1.344 -1.855 0.830; C 1.385 -1.726 2.287; C 1.285 -0.287 2.781; O 1.089 0.629 1.928; O 1.360 -0.100 4.024; C 2.657 -1.631 0.213; C 2.616 -0.940 -1.152; O 1.622 -0.182 -1.398; O 3.576 -1.105 -1.935; H -2.186 -3.418 0.084; H -3.085 -2.127 -0.696; H -2.065 -2.364 -2.790; H -0.474 -1.597 -2.968; H 0.788 -2.802 -1.733; H -0.368 -4.032 -1.198; H -0.016 -3.411 1.164; H 1.480 -3.940 0.382; H 0.519 -2.248 2.716; H 2.284 -2.192 2.731; H 3.227 -2.572 0.126; H 3.247 -0.957 0.853; O 0.079 2.279 -0.225; H -0.698 2.508 -0.758; H -0.047 2.722 0.650; O -3.901 1.717 -0.276; H -4.401 1.805 -1.117; H -3.046 1.341 -0.580; O -4.865 1.736 -2.910; H -4.702 2.588 -3.342; H -4.069 1.185 -3.121; O -2.264 -1.775 4.682; H -2.573 -1.786 3.751; H -1.942 -0.857 4.838; O -2.408 1.542 2.836; H -2.062 0.762 2.334; H -3.376 1.433 2.757; O -4.920 0.444 1.951; H -4.437 -0.402 2.020; H -4.607 0.836 1.099; O 5.692 -2.739 -1.360; H 4.922 -2.148 -1.555; H 6.357 -2.505 -2.023; O 0.431 -2.349 5.498; H 0.853 -1.592 5.036; H -0.498 -2.309 5.190; O -0.083 3.036 2.400; H -0.996 2.733 2.588; H 0.435 2.194 2.425; O -3.624 -1.828 -5.155; H -4.189 -1.320 -5.756; H -3.303 -1.166 -4.494; O 1.012 0.912 -3.821; H 1.299 0.508 -2.966; H 1.815 0.939 -4.360; O -1.120 0.753 5.127; H -0.230 0.557 4.767; H -1.608 1.152 4.369; O -4.911 -3.991 1.408; H -4.285 -3.251 1.601; H -5.674 -3.822 1.980"}], "run_times": ["a search by a learned potential (OrbMol-v2, with a cheap continuum), with single points by B3LYP-D4 in C-PCM water in PySCF, 2 runs (3 to 22 atoms): 18 to 195 s each on 8 vCPUs (AMD EPYC).", "relaxation of the likeliest forms by B3LYP-D4 in C-PCM water, in PySCF, 2 runs (19 to 22 atoms): 229 to 803 s each on 8 vCPUs (AMD EPYC).", "a search by a learned potential (OrbMol-v2, with a cheap continuum), with single points and forces by B3LYP-D4 in C-PCM water in PySCF (22 atoms): 303 s on 8 vCPUs (AMD EPYC).", "relaxation of the likeliest forms by B3LYP-D4 in C-PCM water, in PySCF (3 atoms): 17 s on 4 vCPUs (AMD EPYC).", "vibrations by B3LYP-D4 in C-PCM water, in PySCF (3 atoms): 5 s on 4 vCPUs (AMD EPYC).", "def2-TZVPD single points in PySCF, in four functionals in SMD water, and in ωB97M-V also in C-PCM and a vacuum, 5 runs (3 to 22 atoms): 11 to 790 s each on 4 vCPUs (AMD EPYC, Intel Xeon).", "vibrations by B3LYP-D4 in C-PCM water, in PySCF, 3 runs (16 to 22 atoms): 174 to 562 s each on 16 vCPUs (AMD EPYC).", "a search of outer waters by a learned potential (OrbMol-v2, with a cheap continuum), 8 runs (55 to 72 atoms): 606 to 1,637 s each on 32 vCPUs (AMD EPYC, Intel Xeon).", "relaxation with outer waters by B3LYP-D4 in C-PCM water, in PySCF, 4 runs (55 to 58 atoms): 863 to 1,452 s each on 16 vCPUs (AMD EPYC, Intel Xeon).", "def2-TZVPD single points in PySCF, in three functionals in SMD water, 2 runs (55 atoms): 1,291 to 1,376 s each on 16 vCPUs (Intel Xeon).", "def2-TZVPD single points in PySCF, in three functionals in SMD water, 2 runs (58 atoms): 956 to 980 s each on 32 vCPUs (AMD EPYC, Intel Xeon).", "vibrations with outer waters by B3LYP-D4 in C-PCM water, in PySCF, 30 runs (55 to 72 atoms): 1,487 to 6,128 s each on 32 vCPUs (AMD EPYC, Intel Xeon).", "a search by a learned potential (OrbMol-v2, with a cheap continuum), with single points by B3LYP-D4 in C-PCM water in PySCF (32 atoms): 749 s on 16 vCPUs (AMD EPYC).", "relaxation of the likeliest forms by B3LYP-D4 in C-PCM water, in PySCF (32 atoms): 1,535 s on 16 vCPUs (AMD EPYC).", "def2-TZVPD single points in PySCF, in four functionals in SMD water, and in ωB97M-V also in C-PCM and a vacuum, 4 runs (32 atoms): 1,135 to 1,642 s each on 8 vCPUs (AMD EPYC).", "vibrations by B3LYP-D4 in C-PCM water, in PySCF, 7 runs (32 to 39 atoms): 958 to 2,374 s each on 32 vCPUs (AMD EPYC, Intel Xeon).", "relaxation with outer waters by B3LYP-D4 in C-PCM water, in PySCF, 5 runs (68 to 72 atoms): 1,056 to 3,587 s each on 32 vCPUs (AMD EPYC).", "def2-TZVPD single points in PySCF, in three functionals in SMD water, 4 runs (68 to 72 atoms): 1,332 to 2,143 s each on 60 vCPUs (AMD EPYC, Intel Xeon).", "a search by a learned potential (OrbMol-v2, with a cheap continuum), with single points and forces by B3LYP-D4 in C-PCM water in PySCF (45 atoms): 4,513 s on 16 vCPUs (AMD EPYC).", "relaxation of the likeliest forms by B3LYP-D4 in C-PCM water, in PySCF, 2 runs (39 atoms): 2,295 to 2,548 s each on 32 vCPUs (AMD EPYC, Intel Xeon).", "a search by a learned potential (OrbMol-v2, with a cheap continuum and a closed-shell stand-in for the centre), with single points and forces by B3LYP-D4 in C-PCM water in PySCF (45 atoms): 3,798 s on 16 vCPUs (Intel Xeon).", "def2-TZVPD single points in PySCF, in four functionals in SMD water, and in ωB97M-V also in C-PCM and a vacuum, 4 runs (33 to 39 atoms): 1,413 to 2,019 s each on 16 vCPUs (AMD EPYC, Intel Xeon).", "a search of outer waters by a learned potential (OrbMol-v2, with a cheap continuum), with a closed-shell stand-in for the centre (72 atoms): 2,809 s on 32 vCPUs (AMD EPYC)."]}